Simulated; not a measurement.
{"material": "amorphous Ti₃₅Te₆₅ oxide", "nominal_atomic_percent": {"O": 66.67, "Te": 21.67, "Ti": 11.67}, "how_its_cells_were_made": "The learned potential PET-MAD-S 1.6 cooled 6 melts of about 102 atoms (starting temperature 3000 to 3800 K) at 65 to 84 K/ps, with its pressure corrected to DFT's, to 45% of their starting temperature, and then to 300 K in a few ps. VASP, in r²SCAN+rVV10 without spin, then relaxed each glass's atoms and volume at 0 K. Springs kept the hot anions from pairing. So fast a quench leaves more disorder than a real glass has, and the composition may really crystallise or unmix.", "cell": "Number 1 of 6. One cell's values scatter about the glass's.", "atoms_in_the_cell": {"O": 68, "Te": 22, "Ti": 12}, "structure": {"method": "A learned potential's quench, last relaxed in r²SCAN+rVV10 by our DFT code.", "cubic_cell_side_angstrom": 11.479, "positions_angstrom": {"O": [[3.26, 4.23, 6.99], [11.29, 3.27, 9.14], [1.64, 10.52, 8.15], [10.68, 0.11, 10.9], [10.33, 1.37, 5.36], [1.57, 1.76, 2.09], [8.67, 4.06, 1.27], [5.26, 9.51, 6.89], [2.1, 6.24, 6.24], [8.5, 6.58, 5.43], [9.03, 7.8, 7.57], [4.79, 11.41, 1.58], [8.46, 0.4, 9.18], [2.36, 9.07, 1.46], [9.41, 3.97, 5.35], [6.94, 5.86, 1.74], [5.14, 9.57, 3.96], [1.81, 5.03, 11.46], [4.99, 2.29, 6.61], [0.63, 3.46, 6.22], [7.43, 8.86, 9.28], [7.57, 1.58, 5.64], [8.64, 1.4, 0.59], [5.28, 0.85, 4.49], [1.81, 1.3, 4.8], [4.13, 7.4, 4.85], [3.32, 2.73, 0.43], [8.64, 9.7, 11.33], [10.58, 8.44, 5.44], [8.95, 4.7, 7.94], [6.43, 7.53, 11.46], [4.86, 2.42, 9.71], [0.85, 10.78, 3.12], [1.3, 9.78, 10.62], [4.82, 9.56, 10.86], [6.6, 11.31, 10.9], [3.21, 10.86, 6.28], [6.59, 9.42, 1.67], [4.63, 5.13, 9.16], [9.65, 10.68, 3.9], [9.04, 2.24, 7.59], [1.6, 1.07, 9.98], [1.59, 6.57, 9.08], [6.53, 3.07, 3.14], [5.35, 6.23, 6.86], [3.79, 2.37, 3.26], [9.93, 5.1, 10.49], [6.9, 7.43, 3.57], [9.38, 6.6, 2.7], [2.43, 3.46, 9.1], [7.24, 4.9, 10.49], [11.2, 5.85, 4.59], [9.2, 2.18, 3.19], [4.32, 11.23, 8.79], [7.4, 0.52, 2.79], [4.43, 4.54, 1.74], [11.14, 0.7, 8.14], [6.5, 3.93, 8.0], [11.46, 8.33, 2.93], [4.29, 4.57, 4.51], [10.28, 9.88, 8.81], [2.02, 6.59, 3.17], [6.22, 2.48, 0.65], [0.5, 7.46, 0.21], [7.17, 10.48, 5.24], [6.71, 4.06, 5.47], [0.45, 10.63, 5.8], [4.29, 7.52, 2.12]], "Te": [[8.41, 5.67, 0.27], [11.47, 6.41, 2.83], [1.54, 0.43, 6.62], [9.41, 0.35, 7.55], [6.28, 5.76, 8.5], [2.4, 0.49, 3.2], [1.5, 4.88, 7.46], [3.05, 8.18, 3.38], [2.81, 3.57, 2.17], [7.93, 5.8, 3.63], [9.28, 8.4, 9.37], [0.62, 9.31, 0.88], [6.2, 8.79, 5.39], [9.39, 3.59, 9.43], [5.03, 3.74, 11.48], [10.96, 3.05, 4.75], [5.97, 0.57, 6.22], [3.52, 9.79, 7.9], [10.17, 6.83, 6.26], [1.27, 2.88, 10.46], [4.71, 11.46, 10.93], [2.16, 6.73, 10.83]], "Ti": [[0.44, 11.12, 9.66], [8.02, 3.53, 6.52], [3.91, 5.79, 5.76], [6.74, 9.29, 11.04], [7.8, 2.47, 1.8], [4.53, 3.33, 8.23], [8.84, 0.03, 10.96], [5.95, 10.87, 2.78], [11.16, 9.84, 4.3], [5.38, 3.02, 4.44], [8.7, 0.76, 4.15], [6.07, 7.61, 1.82]]}}, "density": {"method": "The volume that VASP's r²SCAN+rVV10 gave after the learned potential's quench.", "known_error": "It was 4% from the measured density (root mean square) in 45 oxide glasses and dense films.", "g_per_cm3": 4.91}, "thermal_conductivity": {"method": "Calculated by the harmonic theory of Allen and Feldman, in r²SCAN+rVV10 without spin, by our plane-wave PAW DFT code. That relaxed the cell's atoms again at its volume, to 0.003 eV/Å, and found its force constants by perturbation theory, at 500 eV and Γ. They were interpolated to 4×4×4 wavevectors, with the long-ranged forces of the Born charges. A mode's diffusivity sums its couplings to the others by the heat flux, and we gave that sum's delta function a Gaussian's standard deviation of 0.99 meV, which is four spacings of the lower half of the modes. The modes have Bose–Einstein statistics, and the structure is frozen at every temperature. Anharmonicity, the long free paths of sound waves, any electrons' heat and a film's interfaces are left out.", "known_error": "It usually reads low, and it failed its check on films. For about 55 bulk oxide glasses at room temperature, it gave a median 0.8 of the measured value, and 0.65 to 1.1 for eight in ten. About a quarter of those were measured as diffusivities, which we multiplied by our own heat capacities. For 19 oxide and nitride films the median was 0.8 too, but that range was 0.5 to 1.6, and it predicted the changes between one laboratory's films no better than assuming none. In–Zn and In–Ga–Zn oxides read 0.45 to 0.75, and no oxide of Hf or Zr could be checked. Other temperatures are nearly unchecked, and the cold values can be much lower still, as Si₃N₄'s was at 100 K.", "cautions": ["Some of these results are doubtful; see the notes after them."], "at_300_k_w_per_m_k": 0.608, "along_x_y_and_z_at_300_k_w_per_m_k": [0.574, 0.535, 0.716], "by_temperature_w_per_m_k": {"100 K": 0.322, "150 K": 0.43, "200 K": 0.509, "250 K": 0.566, "300 K": 0.608, "400 K": 0.662, "500 K": 0.692, "600 K": 0.711}, "notes_on_the_results": {"cautions": ["In this cell, some interpolated modes away from Γ are imaginary, and are left out."]}}, "dielectric_response": {"method": "Perturbation theory in r²SCAN+rVV10 by our DFT code, on a shifted 2×2×2 mesh, with the ions' part from the harmonic modes at Γ. One soft mode can dominate that part in a cell.", "known_error": "These weren't themselves checked against measurements. In 356 oxide cells both constants were a median 2% above those of a method in VASP, whose static constant erred by about 25% against measured oxides. That one was 1.6 to 1.8 times too high for five of nine films with much La or Zr, and only 0.4 to 0.6 of the four highest measured constants, those of Nb₂O₅, SrTa₂O₆, LaLuO₃ and a bismuth borate.", "electronic_dielectric_constant": 4.7, "static_dielectric_constant": 28.2, "mean_born_charges_e": {"O": -2.35, "Te": 4.43, "Ti": 5.2}}, "run_times": ["r²SCAN+rVV10 relaxation, perturbation theory with a field and Allen–Feldman sums in our DFT code (102 atoms): 688 s on 16 vCPUs (AMD EPYC)."]}